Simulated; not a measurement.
{"formula": "Sr2Fe(BO3)2", "space_group": "C2/m", "property": "magnetic ordering temperature, exchange couplings and magnons", "method": {"name": "r²SCAN+U (U = 2.5 eV on Fe) fit to collinear orders' energies, with a classical Monte Carlo", "program": "The DFT code and UppASD 6.0.2", "known_error": "On oxides and fluorides with a U it was mostly too low, and came within a quarter of the measured ordering temperature for 7 of 9 in our first test but only 1 of 11 in a second, where it gave 0.1 to 2 times the measured one, and it was far too high for a ferromagnetic iodide."}, "notes": ["These values belong to the calculated collinear order, which may well not be the real one, and another order would have others.", "The couplings are from the energies of collinear orders, with the relaxed crystal held. 10 runs were made, in cells of up to 22 atoms. The k-meshes have 36 to 50 points.", "They are fitted to E = −Σ J e·e over pairs of unit vectors, so a positive J favours parallel spins. There are 5 couplings, out to 8.0 Å, which take in those of longer bonds. They have as many terms as there are energies, so nothing tests the fit.", "The model leaves out anisotropy, which can hold a collinear order against a small gain.", "The Curie–Weiss temperature is much rougher than an ordering temperature, and can have the wrong sign where couplings compete.", "A coupling's neighbours are the number of such pairs that an atom of its first site has, on average.", "With the same couplings, quantum spins S would have mean-field and Curie–Weiss temperatures (S + 1)/S times as large as these classical ones.", "With a U the couplings and magnons may still be too strong. Classical spins order too low, which can hide that in the temperature.", "The remaining notes are on the crystal's structure and ground state.", "In our tests on oxides, the gap in r²SCAN with a U missed measured ones by 0.5 eV on average, and was about as often too wide as too narrow.", "r²SCAN+U can choose the wrong magnetic order, or give one to a crystal that really has none."], "caution": "Some of these results are doubtful; see the notes after them.", "values": {"neel_temperature_K": 7.3, "mean_field_temperature_K": 24, "curie_weiss_temperature_K": -29, "model_keeps_the_order": false, "magnon_bandwidth_meV": null, "mean_spins_with_what_they_induce_μB": {"Fe": 4.0}, "chief_couplings": [{"pair": "Fe–Fe", "distance_Å": 5.11, "neighbours": 2, "spins": "opposed", "J_meV": -2.74}, {"pair": "Fe–Fe", "distance_Å": 5.27, "neighbours": 4, "spins": "half opposed", "J_meV": -0.32}, {"pair": "Fe–Fe", "distance_Å": 6.19, "neighbours": 2, "spins": "opposed", "J_meV": -0.3}, {"pair": "Fe–Fe", "distance_Å": 6.22, "neighbours": 4, "spins": "half opposed", "J_meV": -0.02}, {"pair": "Fe–Fe", "distance_Å": 8.03, "neighbours": 4, "spins": "parallel", "J_meV": 0.0}]}, "structure": {"cell": {"a": 9.216, "b": 5.114, "c": 6.188, "beta": 118.74}, "sites": [["Sr", "4i", 0.2085, 0, 0.69], ["Fe", "2a", 0, 0, 0], ["B", "4i", 0.4449, 0, 0.2406], ["O", "4i", 0.2786, 0, 0.161], ["O", "8j", 0.0319, 0.2678, 0.2785]], "relaxed_in": "r²SCAN+U (U = 2.5 eV on Fe)", "starting_structure": "a calculated one from the Alexandria database"}, "ground_state": {"method": "r²SCAN+U", "program": "dft", "energy_above_hull_meV_per_atom": 0, "magnetic_order": "antiferromagnetic"}, "notes_on_the_results": {"notes": ["All of one atom's couplings add up to: Fe +6.08 meV. In such a sum each counts as positive where it favours this order. In the model, parallel spins lie 6.8 meV per spin above this order, with the structure held.", "Cooled in UppASD, the model ends in a spiral or canted state, 0.01 meV per spin below this order. That gain is 0.4% of the cooled state's energy. In that state the Fe–Fe pairs at 5.27 Å that are parallel in this order have a mean cosine of +0.31, and the Fe–Fe pairs at 5.27 Å that are opposed in this order have a mean cosine of −0.41.", "In a classical Monte Carlo (UppASD) the cooled state orders at 7.3 K, against 24 K in mean field. That state isn't the collinear order that was calculated, but is nearly level with it and has no net moment either, so its temperatures are taken for the crystal's. In one direction its order has next to no stiffness, since its layers or chains are hardly coupled or since couplings cancel, and a lone layer or chain of such spins never quite orders. So the Monte Carlo's figure is only an estimate: the temperature at which the order spreads across the finite sample that was simulated, or across one of its layers. Whether and where the real crystal orders would depend on its anisotropy and on quantum fluctuations, which are left out.", "The remaining notes are on the crystal's structure and ground state.", "The lowest calculated mixture of competing phases rests on the fitted energy of Fe, with which that metal's compounds are usually off by 0.1 eV for each of its atoms, and seldom by over 0.3. Alloys and other metal-rich compounds of Fe are left out in r²SCAN+U, and one of them might lower the mixture."]}, "run_times": {"this_property": ["r²SCAN+U single point, 8 runs (22 atoms, spin-polarised): from 7 s (50 k-points) to 16 s (48 k-points) on 16 vCPUs (AMD EPYC), summing to 83 s.", "r²SCAN+U single point, 2 runs (22 atoms, 36 k-points, spin-polarised): 14 to 16 s each on 4 vCPUs (AMD EPYC).", "UppASD, classical Heisenberg Monte Carlo temperature scan with the model's ground state and spin waves (2 spins and 16 couplings per cell, supercells of some thousands of spins): 34 s on 16 vCPUs (Intel Xeon).", "Together these used 33 vCPU-minutes."]}}